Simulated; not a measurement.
{"formula": "Zn3Se2S", "space_group": "Cc", "property": "dielectric response", "method": {"name": "r²SCAN perturbation theory, at 0 K", "program": "dft", "known_error": "In our tests against measurements, in r²SCAN, electronic permittivities of main-group and closed-shell compounds were typically 4% too high (65 crystals), and static ones under 20 were 4% off (85, mostly measured at room temperature)."}, "notes": ["The indices and the reflectance, at normal incidence, hold well below the gap and above the vibrations, and the polarisability is by Clausius and Mossotti's relation. A single permittivity is a mean over directions, and the single index and the reflectance follow from the mean electronic permittivity. The principal indices are listed lowest first, and the birefringence is their spread.", "Tensors have x along a and y in the plane of a and b, and a Born tensor is that of the atom at its site's listed position, with a row for each direction of the field. An element's sites are numbered in the structure's order.", "The listed frequencies are harmonic, at Γ and transverse, with each degenerate set given once. Stability away from Γ wasn't calculated.", "The static permittivity is for a cell that keeps its shape, so it leaves out any part from a piezoelectric strain.", "The remaining notes are on the crystal's structure and ground state.", "The gap in r²SCAN is typically 20 to 30% too narrow, by our tests."], "caution": "Some of these results are doubtful; see the notes after them.", "values": {"static_permittivity": 9.2, "electronic_permittivity": 6.08, "ionic_permittivity": 3.12, "refractive_index": 2.47, "principal_refractive_indices": [2.465, 2.465, 2.467], "birefringence": 0.002, "reflectance_below_the_gap": 0.179, "electronic_polarisability_Å3_per_formula_unit": 19.5, "static_permittivity_tensor": [[9.21, 0, 0.01], [0, 9.2, 0], [0.01, 0, 9.2]], "electronic_permittivity_tensor": [[6.08, 0, 0], [0, 6.08, 0], [0, 0, 6.08]], "born_charges_e": [{"site": "Zn1", "mean": 2.06, "tensor": [[2.09, -0.03, 0.02], [-0.02, 2.06, 0.01], [0.01, 0.04, 2.03]]}, {"site": "Zn2", "mean": 2.03, "tensor": [[2.04, -0.01, 0.01], [-0.03, 2.0, 0], [0, 0.04, 2.04]]}, {"site": "Zn3", "mean": 2.03, "tensor": [[1.99, 0.01, -0.02], [-0.01, 2.05, -0.01], [0, 0.01, 2.04]]}, {"site": "Se1", "mean": -1.95, "tensor": [[-1.92, -0.02, -0.02], [0.01, -1.98, 0.01], [-0.02, -0.01, -1.96]]}, {"site": "Se2", "mean": -1.95, "tensor": [[-1.96, -0.03, 0.01], [0, -1.93, 0.02], [0.01, -0.03, -1.96]]}, {"site": "S", "mean": -2.21, "tensor": [[-2.23, -0.01, 0.01], [-0.01, -2.21, 0.03], [0.01, -0.02, -2.19]]}], "infrared_active_frequencies_cm-1": [60, 60, 73, 77, 83, 85, 101, 102, 104, 107, 172, 173, 177, 179, 181, 199, 202, 203, 204, 207, 208, 210, 213, 214, 218, 220, 222, 283, 292, 299, 299, 306, 307], "permittivity_that_each_adds": [0.0, 0.0, 0.0, 0.0, 0.0, 0.0, 0.0, 0.0, 0.0, 0.0, 0.01, 0.0, 0.02, 0.0, 0.0, 0.26, 0.04, 0.18, 0.12, 0.62, 0.4, 0.38, 0.05, 0.16, 0.03, 0.06, 0.01, 0.27, 0.14, 0.05, 0.24, 0.02, 0.05], "other_optical_frequencies_cm-1": [], "highest_polar_longitudinal_frequency_cm-1": 323}, "structure": {"cell": {"a": 6.825, "b": 11.823, "c": 6.822, "beta": 109.44}, "sites": [["Zn", "4a", 0, 0.0775, 0], ["Zn", "4a", 0.0034, 0.2432, 0.513], ["Zn", "4a", 0.0186, 0.4165, 0.0135], ["Se", "4a", 0.3817, 0.084, 0.1335], ["Se", "4a", 0.3826, 0.2521, 0.6334], ["S", "4a", 0.3823, 0.4187, 0.1342]], "relaxed_in": "r²SCAN", "starting_structure": "a calculated one from the Alexandria database"}, "ground_state": {"method": "r²SCAN", "program": "dft", "energy_above_hull_meV_per_atom": 5, "magnetic_order": "none"}, "notes_on_the_results": {"notes": ["The k-mesh may be coarse for the vibrations. It wasn't refined further, since a small error in their forces would change the static permittivity by under 4%.", "Of the 3.12 that the ions add to the mean permittivity, 0.62 comes from the vibration at 207 cm⁻¹ (kinetic energy 50% Zn and 50% Se), 0.40 from that at 208 cm⁻¹ (50% Zn and 50% Se) and 0.38 from that at 210 cm⁻¹ (53% Se and 47% Zn). The lowest vibration that adds 0.1 or more is at 199 cm⁻¹ (64% Se and 35% Zn), and adds 0.26. The polar vibrations' mean frequency, weighted by what each adds and taken over inverse squares, is 222 cm⁻¹.", "The lowest optical vibration's kinetic energy is 57% Zn and 38% Se, and the highest one's 87% S and 11% Zn."]}, "run_times": {"this_property": ["r²SCAN DFPT Γ-point phonons, permittivity and Born charges with their ground state (12 atoms, 4×4×4 k-mesh, 6×6×6 k-mesh for the density and further k-points of its own for the field's response): 2.6 min on 16 vCPUs (AMD EPYC)."]}}